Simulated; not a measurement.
{"formula": "Cs2PdBi2", "space_group": "Cmcm", "property": "Bader charges", "method": {"name": "r²SCAN+rVV10, with Bader's analysis of the density", "program": "our DFT code", "known_error": "In our tests on over 100 crystals, our DFT code's and VASP's mean charges of an element differed by 0.01 e in the median, and by about 0.3 e at most, in perchlorates, where our DFT code's match a calculation with all the electrons."}, "notes": ["A Bader charge is not an oxidation state: in a salt it's usually smaller, and in an alloy it also counts how the atoms share the space.", "Our own script averages the atoms' charges, and gives any maximum of the density on a bond between two like atoms of a non-metal or metalloid to those atoms.", "The values leave out spin–orbit coupling."], "caution": "The crystal's structure or ground state is in some doubt; see the notes after the results.", "values": {"mean_charges_e": {"Cs": 0.7, "Pd": -0.51, "Bi": -0.44}, "mean_basin_volumes_Å3": {"Cs": 40.4, "Pd": 24.9, "Bi": 46.8}}, "structure": {"cell": {"a": 7.584, "b": 15.172, "c": 6.929}, "sites": [["Cs", "4c", 0, 0.1933, 0.25], ["Cs", "4c", 0, 0.6081, 0.25], ["Pd", "4a", 0, 0, 0], ["Bi", "8g", 0.195, 0.8986, 0.25]], "relaxed_in": "r²SCAN+rVV10", "starting_structure": "a calculated one from the Materials Project"}, "ground_state": {"method": "r²SCAN+rVV10", "program": "our DFT code", "energy_above_hull_meV_per_atom": 0, "magnetic_order": "none"}, "notes_on_the_results": {"notes": ["The remaining notes are on the crystal's structure and ground state.", "Spin–orbit coupling narrows the gap in r²SCAN+rVV10 little, if at all. In our tests on such compounds of Pb, Bi or Po, that gap was typically 20 to 30% narrower than HSE06's, which may itself be too wide."]}, "run_times": {"this_property": ["Our DFT code, r²SCAN+rVV10 single point with Bader charges (10 atoms, 90 k-points): 29 s on 4 vCPUs (AMD EPYC)."]}}